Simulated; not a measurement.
{"formula": "Sr5SeS4", "space_group": "C2/m", "property": "self-trapping of a carrier as a small polaron", "of": {"carrier": "electron"}, "method": {"name": "r²SCAN+rVV10 supercell at one k-point, searched from several distortions in PBEsol, with the carrier's self-interaction avoided by taking its energy from an orbital of the distorted, neutral cell and its forces from a run with a twentieth of it", "program": "VASP 6.6.1, with our DFT code for the permittivities", "known_error": "In 34 cases in oxides and halides, of which only three were free holes, it agreed with measurement on whether a carrier traps itself."}, "notes": ["A starting distortion around a single atom was calculated for Sr, and for no other element.", "Only a few of the crystal's bonds and sites were distorted, so a trap elsewhere isn't ruled out.", "The remaining notes are on the crystal's structure and ground state.", "The gap in r²SCAN+rVV10 is typically 20 to 30% too narrow, by our tests."], "structure": {"cell": {"a": 14.216, "b": 4.285, "c": 10.502, "beta": 119.5}, "sites": [["Sr", "2a", 0, 0, 0], ["Sr", "4i", 0.2019, 0, 0.8045], ["Sr", "4i", 0.3969, 0, 0.6034], ["Se", "2c", 0, 0, 0.5], ["S", "4i", 0.2007, 0, 0.2981], ["S", "4i", 0.4008, 0, 0.0996]], "relaxed_in": "r²SCAN+rVV10", "starting_structure": "a calculated one from the Alexandria database"}, "values": {"trapping_energy_eV": 0.0}, "ground_state": {"method": "r²SCAN+rVV10", "program": "our DFT code", "energy_above_hull_meV_per_atom": 5, "magnetic_order": "none"}, "notes_on_the_results": {"notes": ["The supercell has 50 atoms, and its images lie 10.5 Å apart. In that cell, at one mean-value k-point, away from Γ, VASP relaxed four starting distortions with PBEsol, in which none bound the electron, and then the likeliest of them with r²SCAN+rVV10. In r²SCAN+rVV10, at that k-point, the undistorted cell's lowest empty orbital is 89% on Sr and 8% on S, counting only what lies within spheres about the atoms, which would miss much of it if it is s-like.", "No self-trapped electron was found. From the likeliest starting structure it spread too far to count as localised in both functionals, even when the forces that it exerts on the atoms were artificially increased. So the trapping energy is given as 0. A large polaron, wider than the cell, isn't ruled out."]}, "run_times": {"this_property": ["Our DFT code, r²SCAN single point, 2 runs (10 atoms): 6 s (36 k-points) and 16 s (144 k-points) on 4 vCPUs (AMD EPYC).", "Our DFT code, r²SCAN single point with band energies (10 atoms, 36 k-points, bands at 86 k-points): 8 s on 16 vCPUs (AMD EPYC).", "Our DFT code, r²SCAN single point with band energies (10 atoms, 36 k-points, bands at 33 k-points): 13 s on 4 vCPUs (AMD EPYC).", "Our DFT code, r²SCAN DFPT Γ-point phonons, permittivity and Born charges with their ground state (10 atoms, 36 k-points, further k-points of its own for the field's response): 22 s on 16 vCPUs (Intel Xeon)."]}}